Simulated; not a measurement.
{"formula": "C6H3ClF5N", "space_group": "P-1", "property": "band gap", "method": {"name": "HSE06, without phonons or spin–orbit coupling, but for the values that name the coupling", "program": "dft", "known_error": "In our tests on crystals of molecules or rare-gas atoms, HSE06's gap was 2 to 4.6 eV narrower than our G₀W₀'s and 3.8 narrower than one measured band gap, though 0.3 above one edge of absorption."}, "notes": ["Coordinates of k are in the reciprocal axes of the conventional cell."], "structure": {"cell": {"a": 4.835, "b": 6.175, "c": 13.142, "alpha": 96.27, "beta": 95.37, "gamma": 99.16}, "sites": [["C", "2i", 0.0445, 0.2476, 0.0978], ["C", "2i", 0.0748, 0.9055, 0.7488], ["C", "2i", 0.1394, 0.8897, 0.8524], ["C", "2i", 0.1729, 0.2118, 0.3057], ["C", "2i", 0.2926, 0.3668, 0.1516], ["C", "2i", 0.356, 0.347, 0.255], ["H", "2i", 0.0882, 0.252, 0.4581], ["H", "2i", 0.2249, 0.0215, 0.4232], ["H", "2i", 0.4345, 0.2686, 0.4446], ["N", "2i", 0.2339, 0.1904, 0.4126], ["Cl", "2i", 0.2085, 0.7091, 0.4432], ["F", "2i", 0.0159, 0.7389, 0.0018], ["F", "2i", 0.2575, 0.0309, 0.7005], ["F", "2i", 0.3764, 1.0053, 0.9038], ["F", "2i", 0.4019, 0.5432, 0.695], ["F", "2i", 0.4732, 0.4939, 0.1039]], "relaxed_in": "r²SCAN+rVV10", "starting_structure": "a measured one from the Crystallography Open Database"}, "values": {"band_gap_eV": 4.93, "gap_type": "indirect", "valence_top_at": "zone-boundary point k = (−0.5, 0.5, 0.5)", "conduction_bottom_at": "Γ", "least_direct_gap_eV": 5.06, "least_direct_gap_at": "Γ", "band_gap_with_spin_orbit_eV": 4.93}, "ground_state": {"method": "r²SCAN+rVV10", "program": "dft", "energy_above_hull_meV_per_atom": 255, "band_gap_eV": 3.94, "magnetic_order": "none"}, "notes_on_the_results": {"notes": ["Spin–orbit coupling doesn't change the gap in r²SCAN on this structure, and so is taken not to change HSE06's.", "The remaining notes are on the crystal's structure and ground state.", "Its volume ends 7% smaller than in the measured structure from which it began. The calculation leaves out thermal and zero-point expansion."]}, "run_times": {"this_property": ["HSE06 single point with band energies (32 atoms, 18 k-points, bands at 6 k-points): 23 s on 16 vCPUs (AMD EPYC).", "r²SCAN single point, 2 runs (32 atoms): 7 s (30 k-points) and 13 s (120 k-points) on 16 vCPUs (AMD EPYC).", "r²SCAN single point with band energies, 2 runs (32 atoms, 30 k-points): 9 s (bands at 30 k-points) and 21 s (bands at 131 k-points) on 16 vCPUs (AMD EPYC).", "r²SCAN+SOC single point with band energies (32 atoms, 30 k-points, with a search for the band edges over many further k-points): 32 s on 16 vCPUs (AMD EPYC).", "Together these used 28 vCPU-minutes.", "Of these, the runs added for a study of the band edges with spin–orbit coupling (methods run: r²SCAN, r²SCAN+SOC) used 22 vCPU-minutes.", "A calculation may also rest on runs that weren't added for it."]}}